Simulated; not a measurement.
{"formula": "Ag5Br5Cl2", "space_group": "P-1", "property": "orbital make-up of the electronic states", "method": {"name": "r²SCAN+rVV10, with Löwdin's projections of the states", "program": "our DFT code", "known_error": "In our tests on 61 crystals, our DFT code and VASP agreed within 0.05 eV on a centre and 1 point on a share nine times in ten, but another choice of orbitals often changes a share by 10 to 60% of itself, and typically moves a centre by 0.1 eV, or by 0.3 for an early metal's d and 0.7 for a metal's p."}, "notes": ["Our DFT code projects the states on free atoms' orbitals, made orthogonal by Löwdin's method, and our own script averages over energy, so counts and shares are approximate.", "A shell's centre is the mean energy of the middle 80% of its filled states, over all its element's atoms, and its marks are the means around their 10% and 90% points. Its count includes its share of the bonds, so a formally empty shell has one too.", "Energies are from the Fermi level, and states are counted down to −12 eV, or −17 for Br 4p and Cl 3p. A shell may have gaps between its marks, so its centre is a mean and needn't be a level. Weight in a distant band can pull a mark far out, and the centre too.", "Densities of states are of both spins, and are converged to about 5%, except beside narrow peaks and in dips. Those at the Fermi level are averaged over about 0.1 eV, so beside a steep edge they take in its tail.", "The rest of the states lies in shells that aren't named, such as most elements' outer s, or in no orbital, as between the atoms. Most metals' empty p shells aren't projected on, so their neighbours' counts and shares take in part of that weight.", "These states are calculated without spin–orbit coupling, which would split Br 4p.", "The remaining notes are on the crystal's structure and ground state.", "Without a U, r²SCAN+rVV10 can turn an insulating oxide or halide with moments into a metal.", "r²SCAN+rVV10 can give a metal moments that are too large, or that the real one lacks, and can choose the wrong order."], "caution": "The crystal's structure or ground state is in some doubt; see the notes after the results.", "values": {"filled_shells": {"Ag 4d": {"electrons_per_atom": 9.8, "centre_eV": -2.88, "lower_mark_eV": -4.3, "upper_mark_eV": -1.2}, "Br 4p": {"electrons_per_atom": 5.4, "centre_eV": -2.76, "lower_mark_eV": -4.8, "upper_mark_eV": -0.6}, "Cl 3p": {"electrons_per_atom": 5.6, "centre_eV": -2.63, "lower_mark_eV": -4.3, "upper_mark_eV": -0.5}}, "states_at_the_fermi_level_per_eV_per_atom": 0.4, "mean_states_per_eV_per_atom_in_ranges_from_the_fermi_level": {"−1.5 to 0 eV": 0.95, "−0.3 to 0 eV": 0.84, "0 to 0.3 eV": 0.46, "0 to 1.5 eV": 0.11}, "shares_at_the_fermi_level_percent": {"Br 4p": 47, "Ag 4d": 36, "Cl 3p": 16, "the rest": 2}, "states_at_the_fermi_level_per_eV_per_atom_of_its_element": {"Ag 4d": 0.34, "Br 4p": 0.45, "Cl 3p": 0.38}}, "structure": {"cell": {"a": 3.827, "b": 6.75, "c": 12.22, "alpha": 78.82, "beta": 88.1, "gamma": 71.23}, "sites": [["Ag", "1a", 0, 0, 0], ["Ag", "2i", 0.0321, 0.4003, 0.254], ["Ag", "2i", 0.3619, 0.7983, 0.4138], ["Br", "1g", 0, 0.5, 0.5], ["Br", "2i", 0.2898, 0.898, 0.6453], ["Br", "2i", 0.3441, 0.2309, 0.065], ["Cl", "2i", 0.6235, 0.3272, 0.7825]], "relaxed_in": "r²SCAN+rVV10", "starting_structure": "a calculated one from the Alexandria database"}, "ground_state": {"method": "r²SCAN+rVV10", "program": "our DFT code", "energy_above_hull_meV_per_atom": 25, "magnetic_order": "ferromagnetic", "kind_of_order_is_decided_in_this_method": false}, "notes_on_the_results": {"notes": ["Within 1.5 eV of the Fermi level the density of states, per eV and atom and averaged over about 0.1 eV, is highest (1.23) at −1.35 eV. Within 1.5 eV of the Fermi level it is lowest (0.000) at the upper end of that range.", "The remaining notes are on the crystal's structure and ground state.", "The crystal's relaxation moved far from the starting structure.", "The magnetic order is undecided, since the lowest states are too close to rank with confidence."]}, "run_times": {"this_property": ["Our DFT code, r²SCAN+rVV10 single point with density of states (12 atoms, 180 k-points, 1,188-point k-mesh for the density of states, spin-polarised): 2.5 min on 16 vCPUs (AMD EPYC)."]}}